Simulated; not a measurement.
{"title": "First ligand exchange, on β-Si₃N₄(0001) with 6.0 NH₂ and 6.0 NH per nm²: Cu(hfac)(vtms) binds at N–H and loses hfac as Hhfac", "sort": "first ligand exchange", "process": "Steps of this sort occur in a precursor's half-cycle of atomic layer deposition. These molecules and this surface are one of many combinations that were calculated for comparison, and need not be a working process.", "equation": "N–H* + Cu(hfac)(vtms) → N–Cu(vtms)* + Hhfac", "notation": "A star marks what is bound to the surface. hfac is hexafluoroacetylacetonato and vtms is vinyltrimethylsilane.", "surface": "β-Si₃N₄(0001) with 6.0 NH₂ and 6.0 NH per nm²", "molecules": ["Cu(hfac)(vtms), (hexafluoroacetylacetonato)(vinyltrimethylsilane)copper", "Hhfac, hexafluoroacetylacetone (enol)"], "series": [{"series": "on several surfaces: Cu(hfac)(vtms) binds at X–H and loses hfac as Hhfac", "what_changes": "the surface", "here": "β-Si₃N₄(0001) with 6.0 NH₂ and 6.0 NH per nm²"}, {"series": "on β-Si₃N₄(0001) with 6.0 NH₂ and 6.0 NH per nm²: a precursor of Cu binds at N–H and loses hfac as Hhfac", "what_changes": "the rest of the precursor", "here": "Cu(hfac)(vtms)"}], "method": {"slab": "The slab was cut from the bulk crystal, with five atomic planes. Its lowest layers are held at the bulk's places, and their cut bonds are capped with H. Its top was annealed with the learned potential PET-MAD-S 1.6, and r²SCAN+rVV10 then chose among several forms. The cell has r²SCAN+rVV10's own lattice constants. The crystal's own narrow channels run straight through the slab, to its held back. For this record DFT relaxed all but the 60 held atoms of the slab's 159 (Si₄₅N₆₉H₄₅), in a periodic cell of 13.16 by 13.16 Å at 120° (1.50 nm²) that is 27.5 Å high. Any DFT that went into making the slab beforehand, as for its lattice constants, was done in our DFT code, another plane-wave PAW code.", "dft": "Plane-wave PAW DFT in VASP 6.6.1, with a cutoff of 500 eV, the Γ point alone, Gaussian smearing of 0.01 eV and a dipole correction. Each gas is one molecule in a box, at the same cutoff. The PAW datasets are VASP's C_GW_new, Cu_GW, F_GW_new, H_GW, N_GW_new, O_GW_new and Si, whose projectors are applied in real space on slabs. Structures were converged on r²SCAN+rVV10's own forces, to 0.03 eV/Å unless a doubt says otherwise, by our optimiser, in which a learned potential only chooses the next point. Each energy is then a single point from a fresh start, with its total moment held at a whole number. Where a closed shell on a slab had orbitals that polarise easily, or a narrow gap, a start with opposed moments was tried too, and a triplet if that won, if the gap was narrow or, in r²SCAN+rVV10, if one atom had filled and empty levels close together. A molecule with a small gap was tried at other total moments. Other methods began from r²SCAN+rVV10's moments, and on a slab kept an open shell's total. The lowest state is given, and that search can miss a lower one. The values in HSE06-D3(BJ), rev-vdW-DF2 and RPBE are such single points on r²SCAN+rVV10's structures, and not those methods' own minima or saddles. RPBE has no dispersion term, so can put a state that dispersion binds, as it does a large adsorbed molecule, far too high. Short launches in RPBE start each run, seed its spins, and print the charges of r²SCAN+rVV10's orbitals, which they then hold still. Their energies and forces, of which VASP can warn, aren't used.", "search": "Paths were searched with the potential PET-MAD (PET-MAD-S 1.6, learned from r²SCAN without spin), with D3(BJ) added. From 18 choices of reacting atoms it relaxed 256 poses with the bonds half made, tried to climb from 38 of them to saddles, and drove the bonds from 20 other starts, and found 9 paths, repeats included. The choices were of these sorts: at an NH₂ bonded to one Si, with that group's own hydrogen; at an NH bonded to two Si, with that group's own hydrogen; at an NH₂ bonded to one Si, with the proton of a neighbour, an NH bonded to two Si; at an NH bonded to two Si, with the proton of a neighbour, an NH₂ bonded to one Si; at an NH bonded to two Si, with that group's own hydrogen, from a start that also touches an NH₂ bonded to one Si; at an NH₂ bonded to one Si, with that group's own hydrogen, from a start that also touches an NH bonded to two Si; at an NH₂ bonded to one Si, with that group's own hydrogen, from a start that also touches an NH₂ bonded to one Si. A second learned potential made 160 further searches for saddles and relaxed 200 poses of the adsorbed gas. 6 of the lowest paths were then tried in DFT. The record gives one that runs downhill from the gas if there is one, and otherwise the lowest, preferring those without side reactions. Each saddle has a negative curvature in DFT, and was followed down on both sides. A lower path, or another reaction altogether, may exist. Any barrier between the gas and the path's start wasn't searched for in DFT.", "zero_point_terms": "They are harmonic, from the vibrations of 18 atoms at and around the reacting bonds, with all the others held. Each is for r²SCAN+rVV10's own states, and needn't suit a method whose value is between others. None is given for a value whose free molecule isn't wholly among those atoms. DFT's are from central differences of 0.03 Å, which soften the turning of an X–H, so that a free H₂'s or HF's reads up to about 200i cm⁻¹. "}, "known_errors": ["This sort of step missed our check against measurements. Against 4 measured apparent activation energies, of silanes with silica's OH and of water with Al–CH₃, with zero-point terms added, r²SCAN+rVV10 was off by 0.27 eV on average (31% of their mean size), and too low in 2. On the same structures the error was 0.26 eV (30%) in HSE06-D3(BJ), 0.28 eV (33%) in rev-vdW-DF2, 0.48 eV (56%) in RPBE. Of 5 differences over 0.3 eV between those cases, r²SCAN+rVV10 had the right sign in 3, and was off by 0.45 eV (55%) on average. One reference was measured in supercritical CO₂, and one is our slope through two measured rates. No barrier of a metal precursor, or on a nitride, was checked. As a rough test of energies, one molecule's ligand exchanges in r²SCAN+rVV10 released this share of a whole cycle's measured heat, which includes the film's condensation: 72% for Al₂O₃. These checks, and any counts of repeated searches, are from calculations in our DFT code, another code. On our DFT code's structures for 81 cases, VASP's barriers and energies differed from that code's by a mean 0.016 eV in r²SCAN+rVV10 (1.4% of their mean size), by 0.009 eV or less in HSE06-D3(BJ) and RPBE (under 1%), and by 0.031 eV in rev-vdW-DF2 (3%). In the 38 quickest of 64 cases that were repeated whole, r²SCAN+rVV10's values differed by a median 0.013 eV (1%). But three of those searches ended with another path or site, and had values up to fourfold, or 1.5 eV, apart.", "In 97 random steps of this kind, searched with one potential, a second search with twice the tries found a path more than 0.1 eV lower, or one with no barrier, in 16, where barriers averaged 0.9 eV. Three slower ones hadn't ended, and neither search can find a mechanism that wasn't among its routes.", "In our DFT code, a finer k-mesh moved barriers and reaction energies by under 0.01 eV on average (under 1%), and by 0.17 eV at most.", "Energies are electronic ones, extrapolated to no smearing, with no zero-point, thermal or entropy terms and no spin–orbit coupling. They hold for this slab and coverage, and the slab's size wasn't varied for this case."], "doubts": ["Some of these results are doubtful; see the notes after them."], "reacting_bonds": {"site_and_mechanism": "at an NH₂ bonded to one Si, with that group's own hydrogen, from a start that also touches an NH bonded to two Si (as the search began, since a pair that it drew together doesn't meet on the path)", "bonds_to_form": ["H156–O166", "Cu160–N153"], "bonds_to_break": ["N153–H156"], "pairs_that_the_search_drew_together": ["Cu160–N101"], "bonds_free_to_break_or_stay": ["Cu160–O166", "Cu160–O173"]}, "outcome": "Two saddles were found on the path. The path's largest rise is from the adsorbed complex to the products apart.", "values": [{"quantity": "barrier", "definition": "The energy of saddle 2 less that of the adsorbed complex. It's the path's largest rise from a minimum to a later saddle. The path itself starts 0.23 eV above the latter, and no barrier between those two was calculated.", "eV": {"r²SCAN+rVV10": 2.04, "HSE06-D3(BJ)": 2.02, "rev-vdW-DF2": 1.9, "RPBE": 1.78}, "agreement": "The slab's 3 methods with dispersion span 0.14 eV, or 7% of r²SCAN+rVV10's value.", "zero_point_term_to_add_eV": {"r²SCAN+rVV10": -0.03}}, {"quantity": "saddle's energy from the gas", "definition": "The energy of saddle 2 less that of the reactants apart. It's negative where the saddle lies below the gas's level.", "eV": {"r²SCAN+rVV10": 0.68, "HSE06-D3(BJ)": 0.64, "rev-vdW-DF2": 0.8, "RPBE": 2.34}, "agreement": "The slab's 3 methods with dispersion agree on the sign, and span 0.16 eV, or 24% of r²SCAN+rVV10's value. RPBE, without dispersion, has the same sign as r²SCAN+rVV10."}, {"quantity": "reverse barrier", "definition": "The energy of saddle 2 less that of the path's end. It's the largest such rise on the way back from the path's end.", "eV": {"r²SCAN+rVV10": 0.05, "HSE06-D3(BJ)": 0.09, "rev-vdW-DF2": 0.1, "RPBE": 0.32}, "agreement": "The slab's 3 methods with dispersion span 0.05 eV.", "zero_point_term_to_add_eV": {"r²SCAN+rVV10": -0.02}}, {"quantity": "largest rise", "definition": "Each method's own largest rise from one state to a later one, between the reactants and the products, among the states that it calculated. In r²SCAN+rVV10 it's from the adsorbed complex to the products apart.", "eV": {"r²SCAN+rVV10": 2.67, "HSE06-D3(BJ)": 2.49, "rev-vdW-DF2": 2.33, "RPBE": 2.34}, "agreement": "The slab's 3 methods with dispersion span 0.34 eV, or 13% of r²SCAN+rVV10's value."}, {"quantity": "adsorption energy", "definition": "The energy of the adsorbed complex less that of the reactants apart. It's negative where the gas binds, before it reacts. Only places near the reacting sites were searched.", "eV": {"r²SCAN+rVV10": -1.36, "HSE06-D3(BJ)": -1.38, "rev-vdW-DF2": -1.1, "RPBE": 0.56}, "agreement": "The slab's 3 methods with dispersion agree on the sign, and span 0.28 eV, or 21% of r²SCAN+rVV10's value. RPBE, without dispersion, has the opposite sign to r²SCAN+rVV10."}, {"quantity": "reaction energy", "definition": "The energy of the products apart less that of the reactants apart. It's negative where the step releases energy. The surface after was relaxed from this path's end, and may not be in its lowest form.", "eV": {"r²SCAN+rVV10": 1.31, "HSE06-D3(BJ)": 1.11, "rev-vdW-DF2": 1.23, "RPBE": 1.6}, "agreement": "The slab's 3 methods with dispersion agree on the sign, and span 0.20 eV, or 15% of r²SCAN+rVV10's value. RPBE, without dispersion, has the same sign as r²SCAN+rVV10."}, {"quantity": "reaction energy to the lowest product found", "definition": "The same equation's energy, to the lowest product of a separate search over sites and conformers, which a learned potential proposed and DFT relaxed. No path to that product was calculated. This case's series take this value. Its route or site, before it relaxed: at an NH bonded to two Si, with that group's own hydrogen. In it N97 is bonded to Si86, Si70 and Cu160; Cu160 is bonded to N152, C176, C175 and N97. It's the lower of the two in r²SCAN+rVV10, but in RPBE the product of the plain reaction energy lies lower.", "eV": {"r²SCAN+rVV10": 1.01, "HSE06-D3(BJ)": 0.75, "rev-vdW-DF2": 1.03, "RPBE": 1.91}, "agreement": "The slab's 3 methods with dispersion agree on the sign, and span 0.28 eV, or 28% of r²SCAN+rVV10's value. RPBE, without dispersion, has the same sign as r²SCAN+rVV10."}, {"quantity": "reaction energy before anything leaves", "definition": "The energy of the path's end less that of the reactants apart.", "eV": {"r²SCAN+rVV10": 0.64, "HSE06-D3(BJ)": 0.56, "rev-vdW-DF2": 0.7, "RPBE": 2.01}, "agreement": "The slab's 3 methods with dispersion agree on the sign, and span 0.14 eV, or 22% of r²SCAN+rVV10's value. RPBE, without dispersion, has the same sign as r²SCAN+rVV10."}, {"quantity": "desorption energy of what leaves", "definition": "The energy of the products apart less that of the path's end. It includes the surface's relaxation afterwards, and no barrier to it was searched for.", "eV": {"r²SCAN+rVV10": 0.67, "HSE06-D3(BJ)": 0.56, "rev-vdW-DF2": 0.53, "RPBE": -0.42}, "agreement": "The slab's 3 methods with dispersion agree on the sign, and span 0.14 eV, or 21% of r²SCAN+rVV10's value. RPBE, without dispersion, has the opposite sign to r²SCAN+rVV10."}], "notes": ["No rate is given, since the barrier or the vibrations that were calculated don't support one.", "HSE06-D3(BJ)'s exact exchange is on VASP's coarser grid (PRECFOCK = Fast). "], "states": {"about": "All of these are r²SCAN+rVV10's, unless a key names another method. An atom's number is its place in the cell, and a bonded neighbour is any atom within about 1.3 times the sum of the covalent radii, which at a saddle can be a mere contact. Energies count from the surface before the step, with any arriving gas far away. An imaginary wavenumber is from DFT's curvature along a direction that the optimiser's model gave, so its size is roughly a lower limit. Stiff vibrations are the harmonic ones above 1300 cm⁻¹, of the atoms around the reacting bonds alone. A slab's gap and edges are those of the whole thin slab at its k-points, surface states and underside included, so they aren't the material's own. Where a molecule has no bound empty level, its LUMO is a state of its box. The dipole is the whole cell's, and is positive where its positive end is on top. Bader's charges are from VASP's smooth valence density, in basins that critic2 found, and in tests lay up to 0.23 e from those of our DFT code (about 6% of Si's, and 10% of H's). Bader's charges are left out where their basins were doubtful, and on a slab with covalent bonds between like atoms, where their signs can mislead. Hirshfeld's are on another scale, and are usually several times smaller. ", "in_order": [{"state": "the surface before the step", "is": "a minimum", "lengths_Å": {"N153–H156": 1.01}, "stiff_vibrations_per_cm": [1528, 3391, 3497, 3598], "bonded_neighbours_Å": {"N101": "H125 1.02, Si65 1.71, Si89 1.71", "N153": "H159 1.01, H156 1.01, Si93 1.73", "H156": "N153 1.01"}, "bader_charges_e": {"N101": -2.02, "N153": -1.66, "H156": 0.42}, "hirshfeld_charges_e": {"N101": -0.32, "N153": -0.29, "H156": 0.1}, "gap_eV": {"r²SCAN+rVV10": 3.7, "HSE06-D3(BJ)": 4.14}, "band_edges_from_the_vacuum_eV": {"r²SCAN+rVV10": {"highest_filled": -4.24, "lowest_empty": -0.54}, "HSE06-D3(BJ)": {"highest_filled": -4.87, "lowest_empty": -0.73}}, "dipole_e_Å": 0.75}, {"state": "the arriving gas", "is": "a molecule of CuSiC₁₀H₁₃O₂F₆", "lengths_Å": {"Cu160–O166": 1.92, "Cu160–O173": 1.92}, "stiff_vibrations_per_cm": [1348, 1484, 1508, 1606, 3056, 3077, 3161], "bonded_neighbours_Å": {"Cu160": "O173 1.92, O166 1.92, C175 1.96, C176 1.96", "O166": "C165 1.26, Cu160 1.92", "O173": "C168 1.26, Cu160 1.92"}, "hirshfeld_charges_e": {"O166": -0.21, "O173": -0.23}, "homo_lumo_gap_eV": {"r²SCAN+rVV10": 2.89, "HSE06-D3(BJ)": 4.04}}, {"state": "the adsorbed complex", "is": "a minimum off the path, the lowest that was found with the gas whole, which may lie at another site", "energy_eV": -1.36, "lengths_Å": {"Cu160–O166": 2.33, "Cu160–O173": 1.99, "Cu160–N143": 2.0, "Cu160–Si89": 3.24}, "bonded_neighbours_Å": {"Si89": "N101 1.70, N95 1.71, N83 1.73, N143 1.77", "N143": "H149 1.02, H147 1.02, Si89 1.77, Cu160 2.00", "Cu160": "C175 1.98, C176 2.00, O173 1.99, N143 2.00", "O166": "C165 1.24", "O173": "C168 1.26, Cu160 1.99"}, "bader_charges_e": {"Si89": 3.09, "N143": -1.6, "Cu160": 0.78, "O166": -1.18, "O173": -1.2, "sum over the atoms from the gas": -0.19}, "hirshfeld_charges_e": {"Si89": 0.47, "N143": -0.25, "O166": -0.22, "O173": -0.19}, "gap_eV": {"r²SCAN+rVV10": 2.05, "HSE06-D3(BJ)": 3.03}, "dipole_e_Å": 0.11, "other_bonds_since_the_reactants": "N143–Cu160 formed"}, {"state": "the path's start", "is": "a minimum", "energy_eV": -1.13, "lengths_Å": {"H156–O166": 3.93, "Cu160–N153": 1.99, "N153–H156": 1.03, "Cu160–N101": 4.3, "Cu160–O166": 2.21, "Cu160–O173": 2.13}}, {"state": "saddle 1", "is": "a saddle", "energy_eV": -0.74, "lengths_Å": {"H156–O166": 2.58, "Cu160–N153": 2.03, "N153–H156": 1.02, "Cu160–N101": 3.19, "Cu160–O166": 3.78, "Cu160–O173": 2.07}, "angles_deg": {"N153–H156–O166": 96, "Cu160–O166–H156": 37, "H156–N153–Cu160": 92, "O166–Cu160–N153": 49, "O173–Cu160–N153": 85}, "bonded_neighbours_Å": {"N101": "H125 1.02, Si65 1.69, Si89 1.70", "N153": "H156 1.02, H159 1.02, Si93 1.78, Cu160 2.03", "H156": "N153 1.02", "Cu160": "C175 2.00, C176 2.04, N153 2.03, O173 2.07", "O166": "C165 1.24", "O173": "C168 1.26, Cu160 2.07"}, "hirshfeld_charges_e": {"N101": -0.32, "N153": -0.26, "H156": 0.09, "O166": -0.21, "O173": -0.21}, "gap_eV": {"r²SCAN+rVV10": 2.12, "HSE06-D3(BJ)": 3.08}, "dipole_e_Å": 0.05}, {"state": "intermediate 1", "is": "a minimum", "energy_eV": -0.77, "lengths_Å": {"H156–O166": 2.05, "Cu160–N153": 2.06, "N153–H156": 1.03, "Cu160–N101": 3.09, "Cu160–O166": 3.9, "Cu160–O173": 2.11}, "other_bonds_since_the_reactants": "N143–Cu160 formed"}, {"state": "saddle 2", "is": "a saddle", "energy_eV": 0.68, "lengths_Å": {"H156–O166": 1.0, "Cu160–N153": 1.86, "N153–H156": 2.09, "Cu160–N101": 3.22, "Cu160–O166": 3.55, "Cu160–O173": 2.52}, "angles_deg": {"N153–H156–O166": 128, "Cu160–O166–H156": 29, "H156–N153–Cu160": 87, "O166–Cu160–N153": 52, "O173–Cu160–N153": 87}, "bonded_neighbours_Å": {"N101": "H125 1.01, Si89 1.70, Si65 1.70", "N153": "H159 1.02, Si93 1.73, Cu160 1.86", "H156": "O166 1.00", "Cu160": "N153 1.86, C176 2.00, C175 2.03", "O166": "H156 1.00, C165 1.31", "O173": "C168 1.23"}, "hirshfeld_charges_e": {"N101": -0.32, "N153": -0.38, "H156": 0.13, "O166": -0.1, "O173": -0.16}, "gap_eV": {"r²SCAN+rVV10": 0.59, "HSE06-D3(BJ)": 1.47}, "dipole_e_Å": 0.74}, {"state": "the path's end", "is": "a minimum", "energy_eV": 0.64, "lengths_Å": {"H156–O166": 1.02, "Cu160–N153": 1.82, "N153–H156": 2.61, "Cu160–N101": 3.3, "Cu160–O166": 3.61, "Cu160–O173": 3.24}, "bonded_neighbours_Å": {"N101": "H125 1.01, Si89 1.70, Si65 1.70", "N153": "H159 1.02, Si93 1.73, Cu160 1.82", "H156": "O166 1.02", "Cu160": "N153 1.82, C176 1.98, C175 2.00", "O166": "H156 1.02, C165 1.31", "O173": "C168 1.23"}, "bader_charges_e": {"N101": -2.03, "N153": -1.69, "H156": 0.69, "Cu160": 0.61, "O166": -1.21, "O173": -1.14}, "hirshfeld_charges_e": {"N101": -0.33, "H156": 0.13, "O166": -0.1, "O173": -0.15}, "gap_eV": {"r²SCAN+rVV10": 0.38, "HSE06-D3(BJ)": 1.26}, "dipole_e_Å": 0.87}, {"state": "the surface after the step", "is": "a minimum", "lengths_Å": {"Cu160–N153": 1.81, "Cu160–N101": 3.34}, "stiff_vibrations_per_cm": [1361, 1513, 3055, 3083, 3182, 3438, 3448], "bonded_neighbours_Å": {"N101": "H125 1.02, Si89 1.70, Si65 1.70", "N153": "H159 1.02, Si93 1.73, Cu160 1.81", "Cu160": "N153 1.81, C176 1.98, C175 1.99"}, "hirshfeld_charges_e": {"N101": -0.33}, "gap_eV": {"r²SCAN+rVV10": 2.21, "HSE06-D3(BJ)": 3.13}, "band_edges_from_the_vacuum_eV": {"r²SCAN+rVV10": {"highest_filled": -4.11, "lowest_empty": -1.9}, "HSE06-D3(BJ)": {"highest_filled": -4.63, "lowest_empty": -1.5}}, "dipole_e_Å": 0.86}, {"state": "the leaving gas", "is": "a molecule of C₅H₂O₂F₆", "lengths_Å": {"H156–O166": 1.01}, "stiff_vibrations_per_cm": [1387, 1545, 1664, 2863], "bonded_neighbours_Å": {"H156": "O166 1.01", "O166": "H156 1.01, C165 1.31", "O173": "C168 1.23"}, "hirshfeld_charges_e": {"H156": 0.13, "O166": -0.14, "O173": -0.19}, "homo_lumo_gap_eV": {"r²SCAN+rVV10": 3.75, "HSE06-D3(BJ)": 4.66}}]}, "structures": {"about": "Positions in Å of the reacting groups and the atoms that hold them, with the vacuum along +z. The slab is periodic in its plane, so two bonded atoms may be printed a cell apart. The minima and saddles are r²SCAN+rVV10's.", "the path's start": "Si65 5.07 9.18 11.55; Si89 3.89 11.63 13.02; Si93 7.75 8.94 13.00; N101 4.55 10.04 12.93; H125 4.06 9.41 13.59; N153 6.71 9.01 14.42; H156 6.02 9.75 14.22; H159 6.15 8.16 14.40; Cu160 6.89 9.08 16.40; F161 8.47 4.83 17.70; C162 7.13 4.79 17.65; F163 6.69 4.33 18.84; F164 6.79 3.85 16.72; C165 6.53 6.15 17.26; O166 7.28 6.92 16.63; C167 5.19 6.35 17.61; C168 4.46 7.46 17.18; C169 2.95 7.43 17.49; F170 2.67 6.86 18.67; F171 2.40 8.65 17.49; F172 2.30 6.69 16.54; O173 4.86 8.46 16.54; H174 4.69 5.59 18.20; C175 6.96 9.73 18.25; C176 7.89 10.46 17.51; Si177 9.73 10.20 17.81; C178 10.78 11.19 16.62; C179 10.09 10.84 19.54; C180 10.11 8.36 17.79; H181 7.28 8.91 18.89; H182 5.96 10.11 18.45; H183 7.56 11.42 17.12; H184 10.58 10.98 15.57; H185 11.84 10.98 16.81; H186 10.63 12.26 16.79; H187 9.50 10.31 20.29; H188 9.86 11.91 19.62; H189 11.15 10.71 19.78; H190 9.61 7.82 16.98; H191 11.19 8.18 17.71; H192 9.77 7.89 18.72", "saddle 1": "Si65 5.06 9.16 11.53; Si89 3.91 11.56 13.03; Si93 7.73 8.99 13.00; N101 4.53 9.98 12.91; H125 4.12 9.36 13.60; N153 6.75 9.09 14.48; H156 5.86 8.61 14.35; H159 7.20 8.47 15.16; Cu160 5.93 10.46 15.73; F161 7.43 5.31 18.15; C162 6.12 5.25 17.86; F163 5.47 5.03 19.02; F164 5.93 4.16 17.09; C165 5.68 6.52 17.10; O166 6.31 6.72 16.05; C167 4.64 7.29 17.68; C168 4.14 8.46 17.12; C169 2.99 9.13 17.92; F170 3.32 9.29 19.22; F171 2.68 10.33 17.43; F172 1.88 8.37 17.89; O173 4.46 9.03 16.05; H174 4.22 6.95 18.61; C175 5.72 11.43 17.47; C176 7.02 11.61 17.03; Si177 8.49 10.75 17.84; C178 10.09 11.14 16.94; C179 8.61 11.44 19.58; C180 8.21 8.91 17.93; H181 5.49 10.68 18.22; H182 4.95 12.18 17.33; H183 7.20 12.53 16.46; H184 10.11 10.78 15.91; H185 10.92 10.66 17.47; H186 10.29 12.21 16.93; H187 7.70 11.23 20.15; H188 8.75 12.53 19.57; H189 9.46 11.01 20.11; H190 8.36 8.41 16.97; H191 8.92 8.45 18.64; H192 7.20 8.67 18.27", "saddle 2": "Si65 5.09 9.18 11.55; Si89 3.90 11.60 13.03; Si93 7.71 8.98 13.06; N101 4.60 10.05 12.93; H125 4.56 9.46 13.75; N153 6.84 8.93 14.55; H156 5.87 7.53 15.76; H159 7.51 8.40 15.11; Cu160 6.18 10.22 15.72; F161 7.50 5.25 18.09; C162 6.21 5.03 17.79; F163 5.59 4.61 18.90; F164 6.17 4.03 16.89; C165 5.58 6.29 17.23; O166 6.25 6.71 16.19; C167 4.48 6.85 17.79; C168 3.91 8.04 17.24; C169 2.71 8.64 18.00; F170 2.97 8.69 19.32; F171 2.43 9.87 17.59; F172 1.62 7.87 17.83; O173 4.31 8.60 16.22; H174 4.05 6.40 18.67; C175 5.49 11.17 17.37; C176 6.79 11.54 17.09; Si177 8.27 10.83 18.01; C178 9.85 11.06 17.05; C179 8.38 11.74 19.64; C180 7.99 9.01 18.34; H181 5.28 10.40 18.11; H182 4.63 11.77 17.06; H183 6.92 12.46 16.51; H184 9.83 10.59 16.07; H185 10.68 10.62 17.61; H186 10.09 12.12 16.90; H187 7.47 11.60 20.24; H188 8.51 12.82 19.49; H189 9.22 11.39 20.24; H190 8.04 8.42 17.42; H191 8.76 8.63 19.02; H192 7.02 8.81 18.81", "the path's end": "Si65 5.09 9.18 11.55; Si89 3.91 11.61 13.03; Si93 7.71 8.97 13.05; N101 4.61 10.07 12.92; H125 4.76 9.55 13.78; N153 6.81 8.89 14.52; H156 5.54 7.31 16.18; H159 7.28 8.16 15.04; Cu160 6.32 10.15 15.74; F161 7.77 5.15 18.09; C162 6.55 4.70 17.78; F163 6.04 4.06 18.84; F164 6.67 3.81 16.78; C165 5.65 5.85 17.34; O166 6.22 6.61 16.44; C167 4.39 6.03 17.83; C168 3.64 7.13 17.32; C169 2.19 7.32 17.81; F170 2.01 6.77 19.02; F171 1.87 8.61 17.88; F172 1.35 6.71 16.96; O173 4.07 7.94 16.49; H174 3.99 5.36 18.58; C175 5.37 10.92 17.32; C176 6.64 11.46 17.19; Si177 8.13 10.83 18.15; C178 9.69 10.94 17.13; C179 8.31 11.90 19.67; C180 7.83 9.05 18.65; H181 5.18 10.07 17.97; H182 4.48 11.44 16.95; H183 6.71 12.42 16.69; H184 9.62 10.38 16.19; H185 10.54 10.53 17.69; H186 9.95 11.97 16.86; H187 7.43 11.82 20.32; H188 8.43 12.96 19.41; H189 9.19 11.61 20.26; H190 7.80 8.39 17.78; H191 8.64 8.70 19.31; H192 6.89 8.93 19.20"}, "notes_on_the_results": {"doubts": ["At saddle 2 none of the step's own bonds is clearly forming or breaking: each is either well beyond a bond's length or little changed by the unstable mode, in which H156 moves most. So it's either a very loose saddle or that of another motion on the way, such as a group's turning. Values that rest on it are this path's, and a better path may lie lower."]}, "run_times": ["search for the step's paths with the learned potential PET-MAD and D3(BJ) (192 atoms): 8,405 s on 16 vCPUs (Intel Xeon).", "first guesses at the step's saddles with the learned potential PET-MAD and D3(BJ) (192 atoms): 1,007 s on 16 vCPUs (AMD EPYC).", "searches for saddles and their ends with a learned potential, and not DFT, 3 runs (192 atoms): 56 to 423 s each on one shared H100.", "turning groups about their bonds, with no energies: 4 s on 4 vCPUs (Intel Xeon).", "relaxations with a learned potential, and not DFT, 2 runs (177 to 192 atoms): 50 to 55 s each on one shared H100.", "checks of the proposed structures with the learned potential PET-MAD and D3(BJ), 2 runs (192 atoms): 114 to 2,447 s each on 8 vCPUs (AMD EPYC, Intel Xeon).", "r²SCAN+rVV10 relaxation in VASP, with the learned potential PET-MAD choosing the steps, 10 runs (159 to 192 atoms): 532 to 1,306 s each on 32 vCPUs (AMD EPYC, Intel Xeon).", "r²SCAN+rVV10 single point in VASP, after a rough start in RPBE, 15 runs (159 to 192 atoms): 347 to 6,349 s each on 32 vCPUs (AMD EPYC, Intel Xeon).", "r²SCAN+rVV10 relaxation of a molecule in VASP, with the learned potential PET-MAD choosing the steps, 3 runs (15 to 33 atoms): 284 to 966 s each on 8 vCPUs (AMD EPYC, Intel Xeon).", "r²SCAN+rVV10 single point of a molecule in VASP, after a rough start in RPBE, 3 runs (15 to 33 atoms): 320 to 1,503 s each on 8 vCPUs (AMD EPYC, Intel Xeon).", "r²SCAN+rVV10 search for saddles and their ends in VASP, with the learned potential PET-MAD choosing the steps, 3 runs (192 atoms): 14,770 to 37,360 s each on 32 vCPUs (AMD EPYC).", "search for the lowest product with the learned potential PET-MAD and D3(BJ) (192 atoms): 1,435 s on 16 vCPUs (AMD EPYC).", "rev-vdW-DF2 single point in VASP, after a rough start in RPBE, 7 runs (159 to 192 atoms): 328 to 5,138 s each on 16 vCPUs (AMD EPYC, Intel Xeon).", "RPBE single point in VASP, after a rough start in RPBE, 7 runs (159 to 192 atoms): 274 to 3,677 s each on 16 vCPUs (AMD EPYC, Intel Xeon).", "HSE06-D3(BJ) single point in VASP, after a rough start in RPBE, 7 runs (159 to 192 atoms): 469 to 3,229 s each on 32 vCPUs (AMD EPYC, Intel Xeon).", "a single point in VASP, with no result as it ran out of memory: 716 s on 8 vCPUs (AMD EPYC).", "rev-vdW-DF2 single point of a molecule in VASP, after a rough start in RPBE (33 atoms): 1,539 s on 16 vCPUs (AMD EPYC).", "RPBE single point of a molecule in VASP, after a rough start in RPBE, 2 runs (15 to 33 atoms): 116 to 989 s each on 8 vCPUs (AMD EPYC, Intel Xeon).", "HSE06-D3(BJ) single point of a molecule in VASP, after a rough start in RPBE, 2 runs (15 to 33 atoms): 58 to 403 s each on 8 vCPUs (AMD EPYC, Intel Xeon).", "rev-vdW-DF2 single point of a molecule in VASP, after a rough start in RPBE (15 atoms): 461 s on 8 vCPUs (AMD EPYC).", "r²SCAN+rVV10 force constants by finite differences in VASP, 6 runs (159 to 192 atoms): 5,002 to 20,048 s each on 32 vCPUs (AMD EPYC, Intel Xeon).", "r²SCAN+rVV10 force constants by finite differences in VASP, 2 runs (15 to 33 atoms): 2,114 to 13,739 s each on 8 vCPUs (AMD EPYC, Intel Xeon)."]}